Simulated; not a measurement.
{"formula": "Ba2Sr3Zn4", "space_group": "P2_1/c", "property": "Bader charges", "method": {"name": "r²SCAN, with Bader's analysis of the density", "program": "our DFT code", "known_error": "In our tests on over 100 crystals, our DFT code's and VASP's mean charges of an element differed by 0.01 e in the median, and by about 0.3 e at most, in perchlorates, where our DFT code's match a calculation with all the electrons."}, "notes": ["Sites are numbered by element in the order of the structure's list, and are given only where an element's atoms differ by 0.05 e or more.", "A Bader charge is not an oxidation state: in a salt it's usually smaller, and in an alloy it also counts how the atoms share the space.", "Our own script averages the atoms' charges, and gives any maximum of the density on a bond between two like atoms of a non-metal or metalloid to those atoms."], "caution": "Some of these results are doubtful; see the notes after them.", "structure": {"cell": {"a": 9.196, "b": 8.565, "c": 8.539, "beta": 102.88}, "sites": [["Ba", "4e", 0.299, 0.1793, 0.3881], ["Sr", "2a", 0, 0, 0], ["Sr", "4e", 0.2671, 0.6815, 0.2438], ["Zn", "4e", 0.005, 0.603, 0.8998], ["Zn", "4e", 0.4095, 0.5188, 0.5876]], "relaxed_in": "r²SCAN", "starting_structure": "a calculated one from the Alexandria database"}, "values": {"mean_charges_e": null}, "ground_state": {"method": "r²SCAN", "program": "our DFT code", "energy_above_hull_meV_per_atom": 40, "magnetic_order": "ferromagnetic", "kind_of_order_is_decided_in_this_method": false}, "notes_on_the_results": {"notes": ["A run for this analysis departs from the ground state's: a moment differs by 0.27 μB. So one of the two isn't converged, or they are in different states. For that reason its figures, which follow, don't count as the crystal's values.", "Bader charges, in e, as each element's mean: Ba +1.04, Sr +1.20 and Zn −1.42.", "Where an element's atoms differ, their charges by site are: Sr1 +1.15, Sr2 +1.22, Zn1 −1.36 and Zn2 −1.48.", "The atoms' regions have mean volumes, in Å³, of: Ba 36.5, Sr 25.9 and Zn 44.3.", "The remaining notes are on the crystal's structure and ground state.", "The magnetic order is undecided, since no order with opposed spins was tried. DFT often gives a metal weak moments that the real one lacks, so this one's may not be real."]}, "run_times": {"this_property": ["Our DFT code, r²SCAN single point with Bader charges (18 atoms, 150 k-points, spin-polarised): 5.0 min on 16 vCPUs (AMD EPYC)."]}}